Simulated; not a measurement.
{"formula": "La3CuSiSe7", "space_group": "P6_3", "property": "point defect", "of": {"defect": "Mg on Cu's site"}, "method": {"name": "HSE06 supercell at one k-point, with the atoms held where r²SCAN+rVV10 left them after a search in PBEsol, and corrected for its size", "program": "VASP 6.6.1, with our DFT code for the band gap and the permittivities, and pydefect 0.10.1 for the correction"}, "notes": ["Charges from +1 to −1 were calculated, in a supercell of 48 atoms whose images lie 10.7 Å apart. There, at one mean-value k-point, away from Γ, VASP relaxed ten defect structures with PBEsol, and then, with r²SCAN+rVV10, the best at each charge that the defect held. A relaxation stops, often at its first step in the second functional, once it is predicted to gain under 4 meV more in the first or 8 meV in the second, and that gain is counted. One that runs out of steps may have up to 50 meV left. The size correction (after Kumagai and Oba) uses a static permittivity of 14.6 to 15.7 by axis.", "Only the nearest neighbours are listed, so longer bonds may be left out.", "A shallow level's depth isn't the hybrid's own, since the model takes its mass and permittivity from the study in r²SCAN.", "The remaining notes are on the crystal's structure and ground state.", "r²SCAN+rVV10 puts Cu's and Ag's filled d levels too high, so such a compound's gap is typically 0.6 to 1.1 eV too narrow, and can close."], "caution": "Some of these results are doubtful; see the notes after them.", "structure": {"cell": {"a": 10.713, "c": 6.099}, "sites": [["La", "6c", 0.1281, 0.3565, 0], ["Cu", "2a", 0, 0, 0.4748], ["Si", "2b", "1/3", "2/3", 0.5874], ["Se", "2b", "1/3", "2/3", 0.2191], ["Se", "6c", 0.0899, 0.2516, 0.4855], ["Se", "6c", 0.1079, 0.5837, 0.7292]], "relaxed_in": "r²SCAN+rVV10", "starting_structure": "a calculated one from the Materials Project"}, "values": {"host_band_gap_eV": 2.27, "stable_charges": [1, 0], "further_charges_may_be_stable": true, "transition_levels": [{"charges": "+1/0", "above_valence_band_eV": 2.23, "below_conduction_band_eV": 0.04, "kind": "shallow donor"}]}, "ground_state": {"method": "r²SCAN+rVV10", "program": "our DFT code", "energy_above_hull_meV_per_atom": 0, "magnetic_order": "none"}, "notes_on_the_results": {"notes": ["VASP then ran HSE06 on two of the defect's structures and on the perfect cell, with the atoms held. Those are the states that were stable in r²SCAN or might become so, and the hybrid hasn't tested any other charge. The valence-band top is the perfect cell's highest level, moved by r²SCAN's step from its k-point to the true top, and the gap of 2.3 eV is HSE06's by our DFT code.", "As the Fermi level rises through the gap, the defect's charge goes from +1 to 0. (+1/0) is shallow: no deeper state of its electron was found, and a hydrogen-like model with a calculated band mass of 0.73 free-electron masses binds it by roughly 0.045 eV. No negative state was found to be stable in the gap.", "Counting from the valence-band top, the study from r²SCAN+rVV10's energies, in the same gap, has (+1/0) shallow, about 0.045 eV from the conduction-band bottom by a hydrogen-like model.", "At a charge of +1, it has 6 Se at 2.57 to 3.08 Å and 1 Cu at 2.59 Å, where Cu had 3 Se at 2.37 Å, and lies 1.0 Å off the site.", "In HSE06 some of the charge is in a band at a charge of 0, so that state is left out.", "Much of the conduction-band bottom lies on La, whose 4f levels r²SCAN+rVV10 misplaces, so the defect's levels are less sure than usual. At a charge of −1 the extra electrons spread widely from each of the search's usual starting structures that settled in PBEsol, whose conduction band lies too low. So four distorted starting structures were relaxed again at a k-point where that band lies 0.18 eV higher. None gave a settled structure with those electrons localised in the gap. A DX centre isn't ruled out.", "These further numbers aren't settled. A state at a charge of 0 isn't counted, since some of the charge is in a band. If it is counted, then by HSE06's own states, at +1 and 0, (+1/0) lies 0.18 eV inside the conduction band. The energy of so spread an electron depends on the cell. At its one k-point, the perfect crystal's lowest empty level lies 0.39 eV above the conduction-band bottom, and the electron gains up to 0.11 eV by exchange with itself."], "on_the_method": {"known_error": "Twenty donors' levels were 0.13 eV from measured ones on average, but the eight deeper than 0.1 eV were 0.3 off and the worst 1.2."}}, "run_times": {"this_property": ["Our DFT code, r²SCAN single point (24 atoms, 36 k-points): 43 s on 4 vCPUs (AMD EPYC).", "Our DFT code, r²SCAN single point (24 atoms, 96 k-points): 17 s on 16 vCPUs (AMD EPYC).", "Our DFT code, r²SCAN single point with band energies, 2 runs (24 atoms, 36 k-points): 35 s (bands at 37 k-points) and 36 s (bands at 27 k-points) on 16 vCPUs (AMD EPYC).", "Our DFT code, HSE06 single point with band energies (24 atoms, 36 k-points, bands at 3 k-points): 6.8 min on 32 vCPUs (AMD EPYC).", "Our DFT code, r²SCAN single point with band energies (24 atoms, 45 k-points, bands at 4 k-points): 44 s on 4 vCPUs (AMD EPYC).", "Our DFT code, r²SCAN DFPT Γ-point phonons, permittivity and Born charges with their ground state (24 atoms, 45 k-points, further k-points of its own for the field's response): 3.4 min on 16 vCPUs (AMD EPYC).", "pydefect, finite-size charge corrections, 11 runs: 2 to 3 s each on 4 vCPUs (AMD EPYC), summing to 24 s.", "Its runs, timed or not, include those on the perfect crystal, and the semilocal search for the defect's structures."]}}